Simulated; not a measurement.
{"formula": "NaPb2NpBr8", "space_group": "P2/m", "property": "band gap", "method": {"name": "HSE06, without phonons or spin–orbit coupling", "program": "dft", "known_error": "We have no test on such magnets, and in our tests on four magnetic dioxides of actinides HSE06 missed the measured gap by 0.3 eV on average."}, "notes": ["The least direct gap is taken within one spin.", "Spin–orbit coupling, which is left out, splits a partly filled f shell, and may change this gap markedly.", "Coordinates of k are in the reciprocal axes of the conventional cell.", "The remaining notes are on the crystal's structure and ground state.", "A partly filled 5f shell has several states in r²SCAN, and a calculation can end in one that is up to 0.1 eV per atom above the lowest, with another gap and another ranking of the magnetic orders.", "The ground state's moments on neptunium are the spins alone, without the orbital moments that spin–orbit coupling brings. The real moments on neptunium, and their order, may be quite different, or they may vanish.", "r²SCAN puts the filled 5f levels of neptunium too high and the empty ones too low, so the real gap may be much wider than r²SCAN's, as it was by 1.5 to 2 eV in our tests of three dioxides.", "r²SCAN+rVV10 can choose the wrong magnetic order, or give one to a crystal that really has none."], "caution": "Some of these results are doubtful; see the notes after them.", "structure": {"cell": {"a": 6.752, "b": 8.768, "c": 7.031, "beta": 90.34}, "sites": [["Na", "1a", 0, 0, 0], ["Pb", "2l", 0.5, 0.2401, 0.5], ["Np", "1b", 0, 0.5, 0], ["Br", "2m", 0.2449, 0, 0.6532], ["Br", "2n", 0.2342, 0.5, 0.6563], ["Br", "4o", 0.2486, 0.2556, 0.1416]], "relaxed_in": "r²SCAN+rVV10", "starting_structure": "a calculated one from the Alexandria database"}, "values": {"band_gap_eV": 3.28, "gap_type": "indirect", "valence_top_at": "zone-boundary point k = (0.5, 0.5, 0)", "conduction_bottom_at": "zone-boundary point k = (0, 0, 0.5)", "least_direct_gap_eV": 3.34, "least_direct_gap_at": "zone-boundary point k = (0.5, 0, 0)", "band_gap_with_spin_orbit_eV": null}, "ground_state": {"method": "r²SCAN+rVV10", "program": "dft", "energy_above_hull_meV_per_atom": 59, "band_gap_eV": 1.86, "band_gap_with_spin_orbit_eV": 1.31, "magnetic_order": "ferromagnetic", "kind_of_order_is_decided_in_this_method": false}, "notes_on_the_results": {"notes": ["Both edges belong to the majority spin.", "HSE06's state is the lower of two that were found with the d or f orbitals filled differently, by 8 meV per atom.", "HSE06 with spin–orbit coupling isn't set up here for magnets. The change that the coupling makes in r²SCAN+rVV10 would leave a gap of 2.73 eV, but what it does to this partly filled shell there needn't hold in HSE06.", "The remaining notes are on the crystal's structure and ground state.", "The magnetic order is undecided, since the lowest states are too close to rank with confidence.", "The gap depends on the order: in r²SCAN+rVV10 and on the same k-points, another state, with opposed spins and no net moment, has a gap that is 0.07 eV wider.", "A run with spin–orbit coupling can settle in several states, so it was started both afresh and from the saved density of a run without the coupling. The start from the density gives the values with the coupling, since it ended 13 meV per Np atom below the fresh start, which had a gap of 1.28 eV. These starts can't rule out a still lower state. Each run that read the density was on the DFT code, and its time includes a repeat of the run that saved it."]}, "run_times": {"this_property": ["HSE06 single point with band energies, 2 runs (12 atoms, 3×3×3 k-mesh, bands at 9 k-points, spin-polarised): 8.4 to 9.3 min each on 16 vCPUs (Intel Xeon).", "PBEsol+U single point, 3 runs (12 atoms, 8 k-points, spin-polarised): 22 to 96 s each on 4 vCPUs (Intel Xeon), summing to 2.9 min.", "PBEsol+U search for the lowest filling of the orbitals (12 atoms, 8 k-points, spin-polarised, light settings): 2.7 min on 4 vCPUs (Intel Xeon).", "Together these used 5.1 vCPU-hours."]}}